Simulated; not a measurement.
{"material": "amorphous SiO₂/largely crystalline HfO₂ with an oxide layer of 75% Pb and 25% Sm", "family": "dipole layers between amorphous silica and largely crystalline hafnia", "design": {"dopant": "Pb", "codopant": "Sm", "share": 25}, "added_cations_1e14_per_cm2": {"Pb": 5.44, "Sm": 1.81}, "method": "Learned potentials made this structure. NEP89 quenched the two films, and PET-MAD relaxed them, and then, with every mass set to 25 u, melted the middle of the stack at 5000 K, held it at 3200 K for 4.5 ps, cooled it to 1400 K in 9 ps and then to 100 K, and relaxed it. r²SCAN in our DFT code at 500 eV (PAW, Γ point, dipole correction) then relaxed it for up to 12 steps, towards 0.12 eV/Å. Atoms tagged 0 stayed where the potentials put them, and those tagged 2 moved as one body. The undoped stacks' and crystalline oxides' values were calculated beforehand in our DFT code, with the same PAW files. A threshold shift is the vacuum step of a blank, which is the same stack with a layer of HfO₂, less this stack's. The learned potential is poor for open 4f shells, so it melted Y in place of Sm, and only the DFT relaxation tells the two apart. There Sm is trivalent, with its 4f electrons held in the core, so their levels are left out of the gap.", "check_against_measurements": "This method missed its check: for six elements, differences between mean shifts were 0.32 V off, where 0.25 was allowed and predicting no change gives 0.44. That supports a large change's direction, and not its size. The other quantities are unchecked. No measured shift was compared for Pb. No measured shift was compared for Sm.", "limits": "There is no silicon channel, gate metal or fixed charge, and the layer was put at the interface by hand. The potentials have no explicit long-range electrostatics. PET-MAD's energies favour large dipoles more than r²SCAN's do, so it probably exaggerates differences between layers. The slab's free faces can set its gap. The melt's height is fixed by an assumed volume for each oxide, which the added thickness mostly repeats.", "note": "This is one small glass. Its step scatters from glass to glass by 0.6 to 1.2 V, depending on the layer, so only the mean of many is a prediction. A state's shares are as our DFT code divides it among the atoms, and another division would give other shares.", "caution": "Some of these results are doubtful; see the notes after them.", "zero_of_the_shifts": "The blank only adds HfO₂ to HfO₂, which should shift nothing, yet its vacuum step lies 0.26 ± 0.05 V from that of the stack with no layer, for an unknown cause. So the zero of these shifts is unsure by about that much, and those from the blank were mostly more negative than the measured ones.", "threshold_shift_of_all_cells_V": {"mean": -0.701, "standard_error": 0.072, "cells": 126, "mean_from_the_stack_with_no_layer": -0.436}, "r2SCAN": {"vacuum_step_hafnia_less_silica_eV": -1.164, "slab_gap_eV": 3.179, "highest_filled_state_shares": {"Si": 0.01, "O": 0.78, "Hf": 0.02, "Pb": 0.18, "Sm": 0.0}, "lowest_empty_state_shares": {"Si": 0.01, "O": 0.36, "Hf": 0.04, "Pb": 0.58, "Sm": 0.01}, "threshold_shift_V": -0.077, "largest_force_left_eV_per_angstrom": 0.724, "dopants": {"Pb": {"effective_coordination_number": 3.38, "oxygen_bond_angstrom": 2.377, "share_of_its_oxygens_on_Si": 0.47, "share_of_its_oxygens_on_Hf": 0.53}, "Sm": {"effective_coordination_number": 5.63, "oxygen_bond_angstrom": 2.358, "share_of_its_oxygens_on_Si": 0.36, "share_of_its_oxygens_on_Hf": 0.73}}, "Si_O_Si_bridges": 42, "oxygens_on_one_Si": 12, "O_O_bonds": 0}, "structure_from_the_learned_potentials": {"cell_angstrom": [10.5, 10.5, 30.0], "elements": "Si Si O O O O Si Si O Si Si Si O O Si O O O O O Si Si Si O Si Si O O Si Si O Si O O O O O Si Si O O O O O O O O O O O Si O Si O O O Si O O O Si O O O O O O O O Si Si O O O O O Hf Hf Hf O O O Hf O O O O O Hf O Hf O Hf O O O O Hf O O Hf O Hf Hf Hf O O Hf Hf O Hf O O O O O Hf O O O O O Hf Hf Hf O Hf O Hf O O O O O O Hf O O O O O Hf O Hf O Pb O Pb Pb Sm Pb Sm O O O O O Pb O Pb O", "tags": "11101110100010000010101010011111000100001110011001001010010111100110010111211111121212222121212112221222111211222212111221212112221111222222112111111111111111111", "positions_angstrom": [[4.264, 7.271, 17.26], [8.137, 0.991, 9.424], [1.896, 5.73, 9.793], [2.651, 1.291, 7.442], [8.833, 6.291, 11.243], [0.082, 9.692, 12.298], [7.09, 2.703, 11.791], [8.625, 1.405, 6.332], [10.142, 4.047, 10.388], [2.862, 2.906, 7.372], [1.826, 6.92, 8.725], [10.411, 3.842, 6.283], [9.467, 5.595, 14.819], [6.499, 3.457, 7.606], [7.624, 4.631, 7.65], [4.256, 3.054, 6.451], [7.015, 5.874, 6.826], [8.949, 10.359, 5.91], [1.429, 5.169, 15.247], [7.37, 8.236, 5.784], [0.172, 0.418, 11.226], [3.783, 0.12, 7.48], [2.84, 4.473, 10.128], [3.461, 9.398, 6.448], [0.636, 8.831, 13.66], [7.291, 8.768, 8.99], [8.755, 1.414, 7.976], [0.754, 7.183, 13.468], [0.539, 3.501, 11.651], [8.723, 4.819, 10.582], [7.223, 1.705, 13.042], [7.485, 7.106, 11.691], [2.096, 7.242, 5.579], [6.136, 8.044, 8.1], [7.091, 1.838, 5.846], [4.302, 5.197, 13.501], [9.135, 4.276, 7.196], [0.604, 6.722, 6.066], [6.324, 7.329, 6.637], [3.176, 3.6, 8.831], [7.59, 7.86, 13.1], [2.122, 9.462, 13.941], [7.331, 2.102, 10.298], [7.843, 4.937, 9.214], [9.776, 2.42, 5.701], [7.265, 8.119, 10.451], [1.645, 8.33, 9.495], [1.421, 3.504, 6.866], [3.222, 7.095, 7.902], [0.216, 1.907, 11.965], [3.409, 7.758, 6.424], [8.639, 8.682, 8.031], [0.4, 5.665, 14.079], [4.869, 7.239, 5.915], [3.379, 9.257, 11.415], [10.0, 7.893, 5.802], [8.78, 8.806, 6.383], [1.521, 0.251, 10.318], [7.026, 10.352, 9.238], [0.421, 4.524, 12.88], [5.056, 4.95, 12.128], [5.599, 3.355, 12.135], [4.176, 5.053, 10.78], [5.224, 0.85, 7.255], [3.758, 9.966, 8.94], [2.088, 3.486, 11.169], [6.248, 6.038, 11.852], [0.204, 5.249, 5.446], [0.657, 6.54, 7.684], [2.616, 9.523, 10.039], [5.748, 2.313, 6.734], [9.351, 0.408, 10.316], [1.91, 0.72, 18.912], [6.68, 1.068, 18.658], [7.955, 2.492, 24.549], [9.14, 9.701, 20.216], [7.297, 5.957, 18.781], [5.159, 4.029, 20.387], [5.15, 7.924, 20.404], [4.193, 9.783, 19.915], [3.592, 2.36, 14.564], [2.705, 5.996, 24.542], [10.08, 7.946, 20.44], [10.396, 2.494, 24.492], [3.393, 8.645, 17.45], [7.957, 5.99, 24.544], [2.698, 9.495, 24.546], [10.35, 7.747, 22.535], [9.101, 7.744, 24.121], [4.833, 0.099, 13.717], [6.514, 9.491, 23.021], [1.18, 2.559, 20.783], [9.102, 0.741, 24.124], [0.704, 5.976, 20.856], [7.628, 4.238, 22.732], [7.932, 6.113, 16.944], [1.138, 9.48, 20.848], [3.848, 0.743, 24.122], [5.101, 0.742, 22.537], [7.63, 0.739, 22.735], [2.433, 2.714, 19.078], [5.101, 7.741, 22.535], [3.849, 7.744, 24.118], [3.851, 4.244, 24.123], [10.369, 0.813, 20.162], [6.419, 9.436, 20.916], [9.877, 0.843, 18.267], [1.265, 5.996, 23.015], [5.603, 1.872, 14.389], [6.036, 5.968, 20.734], [6.515, 5.99, 23.02], [7.629, 7.743, 22.733], [5.101, 4.242, 22.538], [10.352, 0.743, 22.536], [10.056, 9.193, 14.79], [10.398, 5.996, 24.489], [2.051, 6.006, 19.244], [5.744, 3.601, 15.684], [6.376, 2.541, 20.994], [2.379, 7.747, 22.727], [2.38, 0.746, 22.73], [4.215, 2.181, 19.789], [6.514, 2.489, 23.022], [6.76, 2.649, 17.236], [1.262, 9.496, 23.016], [9.146, 2.344, 20.524], [5.618, 0.76, 20.305], [10.393, 9.496, 24.491], [1.265, 2.495, 23.018], [2.704, 2.495, 24.547], [0.88, 7.736, 18.839], [8.368, 7.262, 19.782], [8.864, 4.745, 19.063], [6.112, 4.177, 18.605], [5.14, 9.491, 24.489], [9.102, 4.24, 24.119], [5.146, 2.491, 24.495], [5.147, 5.995, 24.495], [7.95, 9.492, 24.554], [2.38, 4.245, 22.732], [3.229, 7.433, 20.092], [10.115, 4.002, 20.419], [10.351, 4.241, 22.533], [2.413, 9.268, 19.17], [8.072, 3.971, 11.818], [4.115, 8.36, 13.462], [3.233, 6.003, 17.56], [2.571, 1.001, 16.078], [7.059, 5.818, 14.891], [3.582, 4.596, 15.557], [8.275, 9.966, 18.046], [9.781, 4.75, 16.887], [8.503, 3.119, 16.666], [2.876, 2.918, 17.148], [0.908, 4.282, 18.69], [4.848, 6.857, 15.818], [6.39, 1.082, 15.958], [8.056, 9.795, 14.134], [3.253, 4.519, 19.961], [3.038, 0.886, 12.602], [5.504, 7.306, 18.426]]}, "structure_after_r2SCAN": {"cell_angstrom": [10.5, 10.5, 30.0], "elements": "Si Si O O O O Si Si O Si Si Si O O Si O O O O O Si Si Si O Si Si O O Si Si O Si O O O O O Si Si O O O O O O O O O O O Si O Si O O O Si O O O Si O O O O O O O O Si Si O O O O O Hf Hf Hf O O O Hf O O O O O Hf O Hf O Hf O O O O Hf O O Hf O Hf Hf Hf O O Hf Hf O Hf O O O O O Hf O O O O O Hf Hf Hf O Hf O Hf O O O O O O Hf O O O O O Hf O Hf O Pb O Pb Pb Sm Pb Sm O O O O O Pb O Pb O", "tags": "11101110100010000010101010011111000100001110011001001010010111100110010111211111121212222121212112221222111211222212111221212112221111222222112111111111111111111", "positions_angstrom": [[4.834, 7.352, 17.046], [8.176, 0.964, 9.424], [1.87, 5.72, 9.773], [2.651, 1.291, 7.442], [8.947, 6.291, 11.171], [0.152, 9.772, 12.342], [7.096, 2.772, 11.697], [8.625, 1.405, 6.332], [10.201, 4.024, 10.322], [2.862, 2.906, 7.372], [1.826, 6.92, 8.725], [10.411, 3.842, 6.283], [9.756, 5.813, 14.618], [6.499, 3.457, 7.606], [7.624, 4.631, 7.65], [4.256, 3.054, 6.451], [7.015, 5.874, 6.826], [8.949, 10.359, 5.91], [1.672, 5.245, 15.075], [7.37, 8.236, 5.784], [0.246, 0.461, 11.214], [3.783, 0.12, 7.48], [2.881, 4.519, 10.098], [3.461, 9.398, 6.448], [0.844, 8.897, 13.647], [7.291, 8.768, 8.99], [8.755, 1.414, 7.976], [1.083, 7.289, 13.31], [0.635, 3.523, 11.575], [8.792, 4.812, 10.536], [7.139, 1.82, 12.98], [7.611, 7.105, 11.642], [2.096, 7.242, 5.579], [6.136, 8.044, 8.1], [7.091, 1.838, 5.846], [4.466, 5.177, 13.349], [9.135, 4.276, 7.196], [0.604, 6.722, 6.066], [6.324, 7.329, 6.637], [3.176, 3.6, 8.831], [7.744, 7.797, 13.081], [2.28, 9.595, 13.96], [7.414, 2.11, 10.261], [7.843, 4.937, 9.214], [9.776, 2.42, 5.701], [7.375, 8.168, 10.459], [1.644, 8.334, 9.487], [1.421, 3.504, 6.866], [3.222, 7.095, 7.902], [0.29, 1.95, 11.94], [3.409, 7.758, 6.424], [8.639, 8.682, 8.031], [0.677, 5.784, 13.89], [4.869, 7.239, 5.915], [3.421, 9.178, 11.4], [10.0, 7.893, 5.802], [8.78, 8.806, 6.383], [1.585, 0.256, 10.332], [7.026, 10.352, 9.238], [0.57, 4.611, 12.748], [5.153, 5.007, 11.938], [5.645, 3.459, 11.744], [4.184, 5.214, 10.674], [5.224, 0.85, 7.255], [3.758, 9.966, 8.94], [2.193, 3.491, 11.14], [6.351, 6.084, 11.712], [0.204, 5.249, 5.446], [0.657, 6.54, 7.684], [2.646, 9.502, 10.052], [5.748, 2.313, 6.734], [9.406, 0.396, 10.321], [2.483, 0.772, 18.67], [7.37, 1.084, 18.514], [8.536, 2.58, 24.336], [9.74, 9.79, 19.958], [7.836, 6.06, 18.594], [5.76, 4.106, 20.157], [5.717, 8.014, 20.209], [4.768, 9.865, 19.72], [3.865, 2.192, 14.555], [3.286, 6.084, 24.329], [10.666, 8.026, 20.224], [10.977, 2.582, 24.278], [3.93, 8.698, 17.259], [8.538, 6.078, 24.33], [3.279, 9.583, 24.333], [10.931, 7.835, 22.322], [9.682, 7.832, 23.908], [5.096, -0.095, 13.703], [7.095, 9.579, 22.808], [1.776, 2.616, 20.57], [9.683, 0.829, 23.91], [1.297, 6.087, 20.671], [8.208, 4.326, 22.519], [8.408, 6.269, 16.77], [1.717, 9.568, 20.63], [4.429, 0.831, 23.908], [5.681, 0.83, 22.324], [8.21, 0.827, 22.522], [3.008, 2.808, 18.917], [5.682, 7.829, 22.321], [4.429, 7.832, 23.905], [4.432, 4.332, 23.91], [10.962, 0.876, 19.894], [7.003, 9.517, 20.703], [10.535, 0.829, 17.916], [1.846, 6.084, 22.802], [5.828, 1.618, 14.505], [6.623, 6.05, 20.529], [7.096, 6.078, 22.807], [8.209, 7.831, 22.52], [5.681, 4.33, 22.325], [10.933, 0.831, 22.322], [10.246, 9.126, 14.799], [10.978, 6.084, 24.275], [2.637, 6.091, 19.051], [6.003, 3.369, 15.74], [6.932, 2.612, 20.79], [2.959, 7.835, 22.514], [2.961, 0.834, 22.517], [4.883, 2.27, 19.356], [7.095, 2.577, 22.808], [7.355, 2.631, 17.076], [1.843, 9.584, 22.803], [9.766, 2.406, 20.199], [6.209, 0.834, 20.086], [10.973, 9.584, 24.278], [1.846, 2.583, 22.805], [3.284, 2.583, 24.334], [1.462, 7.803, 18.623], [8.96, 7.382, 19.541], [9.409, 4.865, 18.92], [6.75, 4.232, 18.419], [5.72, 9.579, 24.276], [9.683, 4.328, 23.906], [5.726, 2.579, 24.282], [5.728, 6.083, 24.281], [8.531, 9.58, 24.341], [2.96, 4.333, 22.519], [3.802, 7.518, 19.911], [10.684, 4.108, 20.217], [10.932, 4.329, 22.32], [3.01, 9.329, 18.959], [8.154, 3.98, 11.79], [4.238, 8.298, 13.422], [3.81, 6.071, 17.352], [1.835, 1.148, 16.122], [7.411, 5.824, 14.756], [3.871, 4.462, 15.395], [8.819, 9.931, 17.758], [10.318, 4.921, 16.681], [9.031, 3.205, 16.395], [2.804, 2.972, 16.931], [1.46, 4.422, 18.585], [5.432, 7.06, 15.598], [7.064, 0.956, 15.868], [8.393, 9.855, 13.788], [3.848, 4.583, 19.756], [3.286, 0.895, 12.658], [6.046, 7.383, 18.236]]}, "notes_on_the_results": {"known_limit": "Where our DFT code holds a lanthanide's 4f shell in the core, it uses pslibrary's PAW files with an added f projector. That projector was set by agreement with VASP, so a repeat in VASP isn't wholly independent. "}, "run_times": ["melt and quench of 2 cells with the learned potential PET-MAD, 64 runs (161 atoms): 2,015 to 6,331 s each on 4 vCPUs (AMD EPYC, Intel Xeon).", "r²SCAN relaxation in our DFT code, 127 runs (161 atoms): 126 to 974 s each on 16 vCPUs (AMD EPYC, Intel Xeon).", "HSE06 single point in our DFT code, 4 runs (161 atoms): 677 to 1,255 s each on 16 vCPUs (AMD EPYC, Intel Xeon)."]}